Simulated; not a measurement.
{"formula": "TbAl2", "space_group": "Fd-3m", "property": "optical response and colour of a metal", "method": {"name": "r²SCAN", "program": "our DFT code", "known_error": "In our tests on 21 metals, its reflectance near 633 nm missed the measured one by 4 percentage points in the median, but by 19 to 28 in copper, TiN and AuAl₂, and in an earlier test by 38 in VN."}, "notes": ["The spectrum is that of independent particles, without local fields or spin–orbit coupling. The free electrons' damping isn't calculated, but taken as 0.1 eV. The transitions between bands are smeared by 0.1 eV, and their lifetimes, which would smooth peaks and dips, are left out.", "A reflectance is a flat surface's at normal incidence, and the colour is that of its mirror reflection in daylight. They and ε are means over polarisations. The film is free-standing and has that mean ε, and the sunlight is AM1.5G. The sphere is far smaller than the wavelength, and a value for a range is a mean over photon energy. The dip is the lowest clear local minimum from 390 to 750 nm, and its place is only rough.", "The 4f electrons of Tb are held in the core, so every transition from or to them is missing.", "The lowest plasmon is taken as the first energy at which ε₁ rises through zero with an ε₂ under 2, or under 5 if that zero is sharp. The strongest peak of energy loss can lie far higher. Over 8 eV ε₁ often grazes zero, so the plasmon can be many eV wide, and another zero could have counted. Its energy hasn't been tested against measurement.", "The remaining notes are on the crystal's structure and ground state.", "Tb is calculated as trivalent, with its 4f electrons held in the core, so their moment and levels are left out. Its PAW file is pslibrary's, regenerated with an added f projector that was set by agreement with VASP."], "structure": {"origin_choice": 2, "cell": {"a": 7.854}, "sites": [["Tb", "8a", 0.125, 0.125, 0.125], ["Al", "16d", 0.5, 0.5, 0.5]], "relaxed_in": "r²SCAN", "starting_structure": "a calculated one from the Materials Project"}, "values": {"unscreened_plasma_energy_of_free_electrons_eV": 3.62, "lowest_plasmon_eV": 14.66, "interband_onset_eV": null, "reflectance_percent": {"450 nm": 56, "550 nm": 64, "633 nm": 62, "650 nm": 60}, "permittivity_at_633_nm": {"ε1": 4.4, "ε2": 37}, "dip_in_reflectance": {"wavelength_nm": 390, "reflectance_percent": 51}, "interband_ε2": {"0.5 eV": 50, "0.75 eV": 36, "1 eV": 31, "1.25 eV": 26, "1.5 eV": 29, "2 eV": 37, "3 eV": 15, "5 eV": 6.2}, "colour_CIELAB": {"L*": 83, "a*": -2, "b*": 6, "C*": 6}, "sunlight_absorbed_by_an_opaque_piece_percent": 41, "daylight_through_a_10_nm_film_percent": 15, "absorption_of_a_small_sphere_in_water_um2_per_um3": {"400 to 700 nm": 12, "700 to 1350 nm": 4.1}, "mean_interband_ε2_from_800_to_2500_nm": 33}, "ground_state": {"method": "r²SCAN", "program": "our DFT code", "energy_above_hull_meV_per_atom": 0, "magnetic_order_without_4f_moments": "none"}, "notes_on_the_results": {"notes": ["The mean ε₁ first rises through zero at 0.83 eV, but with an ε₂ of 34 that is too damped to count as a plasmon. The lowest zero that is sharp, or has little loss, is the plasmon at 14.66 eV.", "Up to 8 eV, the mean ε₂ of the transitions between bands has a local peak of 37 at 2.0 eV. It is already over 1 at 0.3 eV, the lowest energy that is looked at, so no onset is given. A clear window, in which it stays under 1 just above the plasmon, is looked for only where the plasmon lies under 5 eV.", "The absorption of a small sphere of it in water has no strong, clear peak between 0.5 and 5 eV, but rises to 62 μm² per μm³ by 5 eV. The sphere's plasmon needs ε₁ near −3.5 and a small ε₂.", "The remaining notes are on the crystal's structure and ground state.", "An estimate puts this formula's other structure higher. It rests on a stored DFT result in VASP's r²SCAN+rVV10, shifted by a fit to the scale of our DFT code's r²SCAN. Only the shift depends on a structure that a learned potential relaxed."]}, "run_times": {"this_property": ["Our DFT code, r²SCAN single point with independent-particle optics (6 atoms, 8×8×8 k-mesh, 46 empty bands): 70 s on 4 vCPUs (AMD EPYC)."]}}